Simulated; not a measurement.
{"formula": "Hf3Mo2Pd", "space_group": "Cmmm", "property": "plasma frequency and Fermi velocity", "method": {"name": "r²SCAN", "program": "The DFT code and BoltzTraP2 26.3.1", "known_error": "In our tests on 28 metals, its plasma frequencies missed the measured ones by 13% in the median and were mostly too high, most of all in the magnets Fe and FeSn, at 1.7 and 2.6 times the measured."}, "notes": ["BoltzTraP2 interpolated the bands from 822 irreducible k-points. The sums over the Fermi surface are at 300 K, without spin–orbit coupling. The plasma frequency is Drude's, unscreened. All electrons are taken to have one mean free path λ, which isn't calculated. Correlations that make electrons heavier are left out."], "values": {"plasma_frequency_eV": 5.06, "rms_fermi_velocity_1e5_m_per_s": 4.14, "resistivity_times_mean_free_path_1e-16_ohm_m2": 8.8, "lowest_plasma_frequency_eV": 4.54, "highest_plasma_frequency_eV": 5.96, "resistivity_times_mean_free_path_along_best_axis_1e-16_ohm_m2": 6.43, "resistivity_times_mean_free_path_along_worst_axis_1e-16_ohm_m2": 11.1}, "structure": {"cell": {"a": 4.744, "b": 13.812, "c": 3.302}, "sites": [["Hf", "2a", 0, 0, 0], ["Hf", "4i", 0, 0.3298, 0], ["Mo", "4j", 0, 0.1651, 0.5], ["Pd", "2c", 0.5, 0, 0.5]], "relaxed_in": "r²SCAN", "starting_structure": "a calculated one from the Alexandria database"}, "ground_state": {"method": "r²SCAN", "program": "dft", "energy_above_hull_meV_per_atom": 69, "magnetic_order": "none"}, "notes_on_the_results": {"notes": ["The plasma frequency is 5.96 eV along c, 4.56 along a and 4.54 along b, with a root mean square of 5.06. On their own k-mesh, these sums have 1.03 states per eV and atom at the Fermi level.", "The resistivity times λ is 6.43 × 10⁻¹⁶ Ω m² along c, 10.5 along b and 11.1 along a, with a harmonic mean of 8.80."]}, "run_times": {"this_property": ["r²SCAN single point with band energies (6 atoms, 384 k-points, bands at 132 k-points): 18 s on 4 vCPUs (AMD EPYC).", "r²SCAN single point with band energies, 4 runs (6 atoms, 384 k-points): from 9 s (bands at 318 k-points) to 14 s (bands at 320 k-points) on 16 vCPUs (AMD EPYC), summing to 47 s.", "BoltzTraP2, band interpolation and Boltzmann transport, 3 runs (6 atoms, 7 bands): from 5 s (132 irreducible k-points) to 6 s (822 irreducible k-points) on 4 vCPUs (AMD EPYC), summing to 16 s.", "Together these used 15 vCPU-minutes."]}}